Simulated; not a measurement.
{"formula": "La3Au7Ga4", "space_group": "C2/m", "property": "Mössbauer parameters", "of": {"nucleus": "197Au"}, "method": {"name": "r²SCAN", "program": "dft", "known_error": "Those of linear gold(I) were 11 to 38% too small, and those of square-planar gold(III) up to 1.9 mm/s off, most of all where the measured one is near zero."}, "notes": ["Spin–orbit coupling is left out, which can move the gradients at and beside Au. In our tests it moved some heavy elements' by next to nothing, and Bi's in Bi₂Se₃ by over half.", "Where the asymmetry is near 1, the signs and Vzz's axis say little.", "The line was fitted to shifts from −1.47 to +2.45 mm/s, so one outside that range may be further off."], "values": {"sites": {"Au1": {"isomer_shift_mm_per_s": null, "quadrupole_splitting_mm_per_s": 1.9, "Vzz_1e21_V_per_m2": 16.3, "asymmetry": 0.79, "Vzz_axis": "along b"}, "Au2": {"isomer_shift_mm_per_s": null, "quadrupole_splitting_mm_per_s": -1.32, "Vzz_1e21_V_per_m2": -10.9, "asymmetry": 0.96, "Vzz_axis": "along b"}, "Au3": {"isomer_shift_mm_per_s": null, "quadrupole_splitting_mm_per_s": -1.69, "Vzz_1e21_V_per_m2": -15.8, "asymmetry": 0.24, "Vzz_axis": "at 42° to its shortest bond (to Ga)"}, "Au4": {"isomer_shift_mm_per_s": null, "quadrupole_splitting_mm_per_s": 2.36, "Vzz_1e21_V_per_m2": 19.9, "asymmetry": 0.89, "Vzz_axis": "at 57° to its shortest bond (to Ga)"}}}, "structure": {"cell": {"a": 16.594, "b": 4.493, "c": 9.584, "beta": 124.88}, "sites": [["La", "2a", 0, 0, 0], ["La", "4i", 0.3151, 0, 0.3144], ["Au", "2c", 0, 0, 0.5], ["Au", "4i", 0.1384, 0, 0.8731], ["Au", "4i", 0.3236, 0, 0.6923], ["Au", "4i", 0.4979, 0, 0.2699], ["Ga", "4i", 0.1298, 0, 0.4111], ["Ga", "4i", 0.3253, 0, 0.9647]], "relaxed_in": "r²SCAN", "starting_structure": "a calculated one from the Alexandria database"}, "ground_state": {"method": "r²SCAN", "program": "dft", "energy_above_hull_meV_per_atom": 51, "magnetic_order": "none"}, "notes_on_the_results": {"notes": ["The parameters are for atoms at rest. Velocities are for the γ ray of 77.3 keV. The splitting has the sign of eQVzz, for the ground level's tabulated quadrupole moment Q of +547 mb (Stone, IAEA, INDC(NDS)-0833, 2021). A site's number counts its element's sites in the structure's order.", "At Au1 the isomer shift comes out as +2.91 mm/s.", "At Au2 the isomer shift comes out as +4.09 mm/s.", "At Au3 the isomer shift comes out as +3.90 mm/s.", "At Au4 the isomer shift comes out as +2.51 mm/s.", "By Löwdin's projections in the DFT code, Au1's d orbitals hold 9.63 electrons, and dxy + dx²−y² − (dxz + dyz)/2 − dz² is −0.04, with z along the axis of Vzz; Au3's d orbitals hold 9.57 electrons, and dxy + dx²−y² − (dxz + dyz)/2 − dz² is +0.02, with z along the axis of Vzz; Au4's d orbitals hold 9.63 electrons, and dxy + dx²−y² − (dxz + dyz)/2 − dz² is −0.02, with z along the axis of Vzz. These counts move charge from anions to cations, so they compare only between sites with like neighbours, and to about 0.03 electron. A positive imbalance makes Vzz more positive, but uneven p orbitals, which aren't counted, often outweigh it.", "The isomer shift is against a source in Pt, from the density at the nucleus by a straight line that is fitted to the measured shifts of 12 sites. It misses those by nearly a fifth of their range, so the shift isn't given as a value."]}, "run_times": {"this_property": ["r²SCAN single point with electric field gradients (14 atoms, 675 k-points): 1.9 min on 16 vCPUs (Intel Xeon).", "r²SCAN single point with electric field gradients on a coarser k-mesh as a check (14 atoms, 324 k-points): 93 s on 4 vCPUs (Intel Xeon).", "r²SCAN single point (14 atoms, 324 k-points): 30 s on 16 vCPUs (AMD EPYC).", "Together these used 44 vCPU-minutes."]}}